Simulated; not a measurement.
{"material": "P4/mbm Ta₃B₂(100) on R-3m PdCoO₂(01-12)", "family": "joints between two conductors", "design": {"substrate": "PdCoO2", "film": "Ta3B2", "fit": 1}, "method": "One abrupt interface between two stoichiometric slabs in vacuum, at 0 K, with the film strained to the substrate. Indices are on the axes of each space group's standard setting. Each crystal was relaxed beforehand in r²SCAN+rVV10 in VASP. The learned potential PET-MAD ranked its faces and endings, and with D3 chose the arrangement, and but for magnetic metals and some other magnets set the film's thinning and inner displacements and each slab's far face, which DFT holds as they are. r²SCAN+rVV10 in our DFT code (PAW, 480 eV, dipole correction) relaxed up to 6 Å on each side of the interface, and the same atoms of each slab alone, for up to three pairs of endings. The values are those of the pair with the highest work of separation less the cost of its two cuts, which is the potential's less what the bare slabs gain in DFT.", "check_against_measurements": {"summary": "The works were compared with published values for 30 pairs. The 6 pairs of solid elements, whose values rest on estimated surface energies, were 0.27 J/m² off (root mean square), but the 24 of a metal on a carbide, nitride or boride, mostly measured as liquid drops and then raised by 28% (the median by which the solid metals' calculated surface energies exceed their liquids' measured surface tensions), were 1.3 J/m² too high on average, and their differences hardly beat predicting none (1.15 against 1.26 J/m²). The work functions of 41 faces, nearly all of elements, were 0.31 eV off, and 0.11 eV too low on average. Works between other compounds, and the distance, are unchecked. About a fifth of the library was added after this comparison: most of its magnets, ordered alloys and semimetals, every crystal of over 24 atoms, and those with Pr, Nd or a noble gas.", "properties": {"work of separation": {"bar": "missed, with an error in a change of 1.18 J/m², against a bar of 0.45 and 1.44 for predicting no change", "least_change_taken_as_resolved": "1.45 J/m²"}, "contact potential": {"bar": "missed, with an error in a change of 0.41 eV, against a bar of 0.30 and 0.82 for predicting no change", "least_change_taken_as_resolved": "0.45 eV"}}}, "warnings": ["Nothing tests how far the two crystals would react in time, or whether this interface could be grown. Other faces, endings or oxygen contents can give very different values."], "substrate": {"formula": "PdCoO2", "space_group": "R-3m", "lattice_lengths_A": [2.817, 2.817, 17.74], "face": "(01-12)", "cells_in_the_ending": 1, "outer_planes_before_relaxing": "O, PdCo at 0.5 Å, O at 1.1 Å, O at 2.4 Å", "on_the_relaxed_bare_face": "each element's outermost atom lies at a depth of 0.0 Å for O, 0.5 Å for Co and 0.6 Å for Pd", "bare_work_function_eV": 5.05}, "film": {"formula": "Ta3B2", "space_group": "P4/mbm", "lattice_lengths_A": [6.169, 6.169, 3.28], "face": "(100)", "cells_in_the_ending": 1, "outer_planes_before_relaxing": "Ta, B at 0.4 Å, Ta at 1.1 Å, B at 1.8 Å", "on_the_relaxed_bare_face": "each element's outermost atom lies at a depth of 0.0 Å for Ta and 0.5 Å for B", "note": "The lattice lengths are the unstrained crystal's, and the bare levels the strained film's.", "bare_work_function_eV": 4.26}, "fit": "5 cells of Ta₃B₂(100) on 6 of PdCoO₂(01-12), with [010] along [01-1-1], in 103.7 Å² and 220 atoms; the film is strained by +3.1% and −0.6% in the plane and −0.5% along its normal", "values": {"work_of_separation_J_per_m2": 4.02, "shortest_distance_across_A": 2.03, "contact_potential_eV": -0.8}, "standard_errors": {}, "definitions": {"work_of_separation_J_per_m2": "The energy to part the interface into two relaxed slabs, with the film still strained.", "shortest_distance_across_A": "The shortest distance between an atom of the substrate and one of the film.", "contact_potential_eV": "The film's work function less the substrate's, on the bare faces that join."}, "search": ["the learned potential PET-MAD, with D3's dispersion, relaxed 48 placings of 3 pairs of endings, and has a work of separation of 4.16 J/m² for this one", "PdCoO₂ ends, before relaxing and in one cell of its face, in O, PdCo at 0.5 Å, O at 1.1 Å, O at 2.4 Å", "Ta₃B₂ ends, before relaxing and in one cell of its face, in Ta, B at 0.4 Å, Ta at 1.1 Å, B at 1.8 Å"], "other_endings": ["in the same DFT with Ta₃B₂ ending in Ta, B at 0.7 Å, Ta at 1.1 Å, Ta at 2.0 Å, which ranks 0.41 J/m² behind: contact potential −1.49 eV and work of separation 3.91 J/m², with a bare work function of 3.57 eV for Ta₃B₂ and B–O nearest across (its joined cell's furthest atom, of Pd, moved 0.77 Å)", "in the same DFT with Ta₃B₂ ending in B, Ta at 0.4 Å, Ta at 1.3 Å, B at 1.7 Å, which ranks 0.77 J/m² behind: contact potential −0.45 eV and work of separation 3.54 J/m², with a bare work function of 4.60 eV for Ta₃B₂ and B–Pd nearest across (its joined cell's furthest atom, of Ta, moved 0.56 Å)"], "bonding": "shortest distance across 2.03 Å (Ta–O, the film's atom first); contacts within 1.17 times their covalent radii and 0.7 Å of both atoms' shortest: Ta–O 12.5 per nm² at 2.03–2.57 Å, B–Pd 2.9 per nm² at 2.35–2.38 Å, Ta–Co 11.6 per nm² at 2.47–2.89 Å, Ta–Pd 6.8 per nm² at 2.60–2.78 Å", "structure": {"cell_A": [[0.0, 6.133, 0.0], [-16.902, 0.0, 0.0], [0.0, 0.0, 35.84]], "symbols": "O Co Pd O O Co Pd O O Co Pd O O Co Pd O O Co Pd O O Co Pd O O Co Pd O O Co Pd O O Co Pd O O Co Pd O O Co Pd O O Co Pd O O Co Pd O O Co Pd O O Co Pd O O Co Pd O O Co Pd O O Co Pd O O Co Pd O O Co Pd O O Co Pd O O Co Pd O O Co Pd O O Co Pd O O Co Pd O O Co Pd O O Co Pd O O Co Pd O O Co Pd O O Co Pd O Ta B Ta B Ta Ta B Ta B Ta Ta B Ta B Ta Ta B Ta B Ta Ta B Ta B Ta Ta B Ta B Ta Ta B Ta B Ta Ta B Ta B Ta Ta B Ta B Ta Ta B Ta B Ta Ta B Ta B Ta Ta B Ta B Ta Ta B Ta B Ta Ta B Ta B Ta Ta B Ta B Ta Ta B Ta B Ta Ta B Ta B Ta Ta B Ta B Ta Ta B Ta B Ta Ta B Ta B Ta", "substrate_atoms": 120, "positions_from_the_learned_potential_A": [[-12.68, 2.37, 6.55], [-14.08, 3.41, 7.09], [-12.67, 0.48, 7.12], [-12.67, 4.63, 7.54], [-14.08, 3.05, 8.9], [-12.68, 4.19, 9.4], [-14.08, 1.12, 9.43], [-14.08, 5.32, 9.94], [-12.68, 3.7, 11.23], [-14.09, 4.84, 11.76], [-12.68, 1.77, 11.76], [-12.68, 5.97, 12.31], [-14.07, 4.31, 13.58], [-12.67, 5.48, 14.12], [-14.09, 2.36, 14.05], [-14.1, 0.45, 14.63], [-12.61, 4.92, 16.01], [-14.07, 5.94, 16.55], [-12.82, 2.87, 16.41], [-12.78, 0.99, 17.17], [-9.86, 2.37, 6.55], [-11.27, 3.41, 7.09], [-9.86, 0.48, 7.12], [-9.86, 4.63, 7.54], [-11.27, 3.05, 8.9], [-9.86, 4.19, 9.4], [-11.27, 1.12, 9.43], [-11.27, 5.32, 9.94], [-9.86, 3.7, 11.23], [-11.27, 4.84, 11.76], [-9.86, 1.77, 11.76], [-9.86, 5.98, 12.29], [-11.24, 4.37, 13.59], [-9.85, 5.55, 14.12], [-11.27, 2.44, 14.08], [-11.29, 0.53, 14.61], [-9.81, 5.11, 16.01], [-11.26, 0.05, 16.53], [-10.01, 3.12, 16.48], [-9.94, 1.21, 17.11], [-7.04, 2.37, 6.55], [-8.45, 3.41, 7.09], [-7.04, 0.48, 7.12], [-7.04, 4.63, 7.54], [-8.45, 3.05, 8.9], [-7.04, 4.19, 9.4], [-8.45, 1.12, 9.43], [-8.45, 5.32, 9.94], [-7.04, 3.7, 11.23], [-8.45, 4.84, 11.76], [-7.04, 1.77, 11.76], [-7.04, 5.99, 12.27], [-8.44, 4.42, 13.61], [-7.04, 5.59, 14.11], [-8.46, 2.51, 14.11], [-8.47, 0.6, 14.6], [-7.04, 5.21, 15.97], [-8.44, 0.21, 16.54], [-7.04, 3.25, 16.5], [-7.04, 1.31, 17.09], [-4.23, 2.37, 6.55], [-5.63, 3.41, 7.09], [-4.22, 0.48, 7.12], [-4.22, 4.63, 7.54], [-5.63, 3.05, 8.9], [-4.23, 4.19, 9.4], [-5.63, 1.12, 9.43], [-5.63, 5.32, 9.94], [-4.22, 3.7, 11.23], [-5.63, 4.84, 11.76], [-4.23, 1.77, 11.76], [-4.22, 5.98, 12.29], [-5.65, 4.42, 13.61], [-4.24, 5.55, 14.11], [-5.63, 2.51, 14.11], [-5.62, 0.6, 14.6], [-4.27, 5.12, 16.0], [-5.64, 0.21, 16.53], [-4.07, 3.13, 16.48], [-4.13, 1.21, 17.1], [-1.41, 2.37, 6.55], [-2.82, 3.41, 7.09], [-1.41, 0.48, 7.12], [-1.41, 4.63, 7.54], [-2.82, 3.05, 8.9], [-1.41, 4.19, 9.4], [-2.82, 1.12, 9.43], [-2.82, 5.32, 9.94], [-1.41, 3.7, 11.23], [-2.82, 4.84, 11.76], [-1.41, 1.77, 11.76], [-1.41, 5.97, 12.31], [-2.84, 4.37, 13.59], [-1.42, 5.48, 14.11], [-2.81, 2.44, 14.08], [-2.8, 0.53, 14.6], [-1.47, 4.92, 16.01], [-2.82, 0.05, 16.52], [-1.26, 2.87, 16.41], [-1.3, 0.99, 17.16], [-15.49, 2.37, 6.55], [-16.9, 3.41, 7.09], [-15.49, 0.48, 7.12], [-15.49, 4.63, 7.54], [-16.9, 3.05, 8.9], [-15.49, 4.19, 9.4], [-16.9, 1.12, 9.43], [-16.9, 5.32, 9.94], [-15.49, 3.7, 11.23], [0.0, 4.84, 11.76], [-15.49, 1.77, 11.76], [-15.49, 5.97, 12.32], [-0.01, 4.31, 13.58], [-15.49, 5.44, 14.12], [-16.89, 2.36, 14.05], [-16.89, 0.45, 14.63], [-15.49, 4.79, 16.03], [-0.02, 5.94, 16.55], [-15.49, 2.7, 16.43], [-15.49, 0.77, 17.46], [-1.98, 1.56, 29.29], [-0.29, 0.06, 28.84], [-0.29, 3.73, 28.51], [-0.29, 1.39, 27.65], [-1.98, 5.7, 27.25], [-1.98, 2.64, 26.42], [-0.29, 4.37, 25.99], [-0.29, 0.65, 25.3], [-0.29, 3.04, 24.66], [-1.98, 4.79, 24.23], [-1.98, 1.73, 23.34], [-0.29, 6.11, 22.9], [-0.29, 3.72, 22.26], [-0.29, 1.3, 21.58], [-1.97, 5.71, 21.14], [-1.99, 2.6, 20.34], [-0.29, 4.46, 19.93], [-0.31, 0.7, 18.99], [-0.28, 3.1, 18.81], [-1.97, 4.57, 18.25], [-5.36, 1.56, 29.29], [-3.67, 0.06, 28.84], [-3.67, 3.73, 28.51], [-3.67, 1.39, 27.65], [-5.36, 5.7, 27.25], [-5.36, 2.64, 26.42], [-3.67, 4.37, 25.99], [-3.67, 0.65, 25.3], [-3.67, 3.04, 24.66], [-5.36, 4.79, 24.23], [-5.36, 1.73, 23.34], [-3.66, 6.11, 22.91], [-3.66, 3.72, 22.26], [-3.67, 1.29, 21.59], [-5.35, 5.7, 21.16], [-5.36, 2.6, 20.36], [-3.66, 4.48, 19.94], [-3.72, 0.68, 19.01], [-3.66, 3.11, 18.82], [-5.36, 4.54, 18.29], [-8.74, 1.56, 29.29], [-7.05, 0.06, 28.84], [-7.05, 3.73, 28.51], [-7.05, 1.39, 27.65], [-8.74, 5.7, 27.25], [-8.74, 2.64, 26.42], [-7.05, 4.37, 25.99], [-7.05, 0.65, 25.3], [-7.05, 3.04, 24.66], [-8.74, 4.79, 24.23], [-8.74, 1.73, 23.34], [-7.05, 6.11, 22.91], [-7.05, 3.71, 22.27], [-7.05, 1.29, 21.59], [-8.75, 5.7, 21.16], [-8.74, 2.6, 20.36], [-7.05, 4.49, 19.95], [-7.05, 0.67, 19.0], [-7.05, 3.12, 18.85], [-8.74, 4.54, 18.29], [-12.12, 1.56, 29.29], [-10.43, 0.06, 28.84], [-10.43, 3.73, 28.51], [-10.43, 1.39, 27.65], [-12.12, 5.7, 27.25], [-12.12, 2.64, 26.42], [-10.43, 4.37, 25.99], [-10.43, 0.65, 25.3], [-10.43, 3.04, 24.66], [-12.12, 4.79, 24.23], [-12.12, 1.73, 23.34], [-10.43, 6.11, 22.91], [-10.44, 3.72, 22.26], [-10.43, 1.29, 21.59], [-12.13, 5.71, 21.14], [-12.11, 2.6, 20.34], [-10.43, 4.48, 19.94], [-10.38, 0.68, 19.01], [-10.44, 3.11, 18.82], [-12.13, 4.57, 18.25], [-15.5, 1.56, 29.29], [-13.81, 0.06, 28.84], [-13.81, 3.73, 28.51], [-13.81, 1.39, 27.65], [-15.5, 5.7, 27.25], [-15.5, 2.64, 26.42], [-13.81, 4.37, 25.99], [-13.81, 0.65, 25.3], [-13.81, 3.04, 24.66], [-15.5, 4.79, 24.23], [-15.5, 1.73, 23.34], [-13.81, 6.11, 22.9], [-13.81, 3.72, 22.26], [-13.81, 1.3, 21.58], [-15.5, 5.71, 21.15], [-15.5, 2.62, 20.34], [-13.81, 4.45, 19.94], [-13.79, 0.7, 18.99], [-13.82, 3.1, 18.8], [-15.5, 4.6, 18.23]], "relaxed_positions_A": [[-12.68, 2.37, 6.55], [-14.08, 3.41, 7.09], [-12.67, 0.48, 7.12], [-12.67, 4.63, 7.54], [-14.08, 3.05, 8.9], [-12.68, 4.19, 9.4], [-14.08, 1.12, 9.43], [-14.08, 5.32, 9.94], [-12.68, 3.7, 11.23], [-14.09, 4.84, 11.76], [-12.68, 1.77, 11.76], [-12.68, 5.98, 12.3], [-14.07, 4.3, 13.57], [-12.67, 5.47, 14.11], [-14.09, 2.35, 14.03], [-14.1, 0.44, 14.63], [-12.61, 4.9, 16.0], [-14.06, 5.93, 16.56], [-12.82, 2.86, 16.38], [-12.77, 0.99, 17.14], [-9.86, 2.37, 6.55], [-11.27, 3.41, 7.09], [-9.86, 0.48, 7.12], [-9.86, 4.63, 7.54], [-11.27, 3.05, 8.9], [-9.86, 4.19, 9.4], [-11.27, 1.12, 9.43], [-11.27, 5.32, 9.94], [-9.86, 3.7, 11.23], [-11.27, 4.84, 11.76], [-9.86, 1.77, 11.76], [-9.86, 5.98, 12.28], [-11.25, 4.36, 13.59], [-9.85, 5.54, 14.11], [-11.28, 2.42, 14.06], [-11.29, 0.51, 14.6], [-9.81, 5.08, 15.98], [-11.25, 0.02, 16.53], [-10.01, 3.11, 16.45], [-9.95, 1.2, 17.06], [-7.04, 2.37, 6.55], [-8.45, 3.41, 7.09], [-7.04, 0.48, 7.12], [-7.04, 4.63, 7.54], [-8.45, 3.05, 8.9], [-7.04, 4.19, 9.4], [-8.45, 1.12, 9.43], [-8.45, 5.32, 9.94], [-7.04, 3.7, 11.23], [-8.45, 4.84, 11.76], [-7.04, 1.77, 11.76], [-7.04, 5.99, 12.28], [-8.44, 4.41, 13.6], [-7.04, 5.57, 14.11], [-8.46, 2.49, 14.1], [-8.46, 0.58, 14.61], [-7.04, 5.17, 15.98], [-8.45, 0.17, 16.56], [-7.04, 3.21, 16.47], [-7.04, 1.29, 17.05], [-4.23, 2.37, 6.55], [-5.63, 3.41, 7.09], [-4.22, 0.48, 7.12], [-4.22, 4.63, 7.54], [-5.63, 3.05, 8.9], [-4.23, 4.19, 9.4], [-5.63, 1.12, 9.43], [-5.63, 5.32, 9.94], [-4.22, 3.7, 11.23], [-5.63, 4.84, 11.76], [-4.23, 1.77, 11.76], [-4.22, 5.98, 12.28], [-5.65, 4.41, 13.6], [-4.23, 5.54, 14.11], [-5.63, 2.49, 14.1], [-5.62, 0.58, 14.61], [-4.28, 5.09, 15.98], [-5.64, 0.18, 16.56], [-4.07, 3.11, 16.45], [-4.13, 1.2, 17.06], [-1.41, 2.37, 6.55], [-2.82, 3.41, 7.09], [-1.41, 0.48, 7.12], [-1.41, 4.63, 7.54], [-2.82, 3.05, 8.9], [-1.41, 4.19, 9.4], [-2.82, 1.12, 9.43], [-2.82, 5.32, 9.94], [-1.41, 3.7, 11.23], [-2.82, 4.84, 11.76], [-1.41, 1.77, 11.76], [-1.4, 5.98, 12.3], [-2.84, 4.36, 13.59], [-1.42, 5.47, 14.11], [-2.81, 2.42, 14.07], [-2.79, 0.52, 14.6], [-1.48, 4.9, 16.0], [-2.84, 0.02, 16.53], [-1.26, 2.86, 16.38], [-1.31, 1.0, 17.14], [-15.49, 2.37, 6.55], [-16.9, 3.41, 7.09], [-15.49, 0.48, 7.12], [-15.49, 4.63, 7.54], [-16.9, 3.05, 8.9], [-15.49, 4.19, 9.4], [-16.9, 1.12, 9.43], [-16.9, 5.32, 9.94], [-15.49, 3.7, 11.23], [0.0, 4.84, 11.76], [-15.49, 1.77, 11.76], [-15.49, 5.97, 12.31], [-0.01, 4.3, 13.57], [-15.49, 5.43, 14.11], [-16.89, 2.35, 14.03], [-16.88, 0.44, 14.63], [-15.49, 4.79, 16.02], [-0.03, 5.94, 16.56], [-15.49, 2.72, 16.41], [-15.49, 0.83, 17.34], [-1.98, 1.56, 29.28], [-0.29, 0.07, 28.83], [-0.29, 3.73, 28.51], [-0.29, 1.39, 27.64], [-1.98, 5.7, 27.25], [-1.98, 2.64, 26.41], [-0.29, 4.38, 25.98], [-0.29, 0.66, 25.29], [-0.29, 3.05, 24.66], [-1.98, 4.8, 24.23], [-1.98, 1.73, 23.33], [-0.29, 6.12, 22.89], [-0.29, 3.73, 22.26], [-0.28, 1.3, 21.56], [-1.97, 5.73, 21.12], [-1.98, 2.6, 20.32], [-0.29, 4.48, 19.94], [-0.31, 0.7, 18.95], [-0.26, 3.14, 18.78], [-1.95, 4.56, 18.22], [-5.36, 1.56, 29.28], [-3.67, 0.07, 28.83], [-3.67, 3.73, 28.51], [-3.67, 1.39, 27.64], [-5.36, 5.7, 27.25], [-5.36, 2.64, 26.41], [-3.67, 4.38, 25.98], [-3.67, 0.66, 25.29], [-3.67, 3.05, 24.66], [-5.36, 4.8, 24.23], [-5.36, 1.73, 23.33], [-3.66, 6.12, 22.89], [-3.67, 3.73, 22.26], [-3.66, 1.3, 21.57], [-5.36, 5.72, 21.14], [-5.36, 2.6, 20.34], [-3.66, 4.48, 19.92], [-3.72, 0.67, 18.97], [-3.65, 3.12, 18.79], [-5.37, 4.52, 18.24], [-8.74, 1.56, 29.28], [-7.05, 0.07, 28.83], [-7.05, 3.73, 28.51], [-7.05, 1.39, 27.64], [-8.74, 5.7, 27.25], [-8.74, 2.64, 26.41], [-7.05, 4.38, 25.98], [-7.05, 0.66, 25.29], [-7.05, 3.05, 24.66], [-8.74, 4.8, 24.23], [-8.74, 1.73, 23.33], [-7.05, 6.12, 22.89], [-7.05, 3.72, 22.27], [-7.05, 1.29, 21.58], [-8.74, 5.72, 21.14], [-8.73, 2.6, 20.34], [-7.05, 4.48, 19.93], [-7.05, 0.65, 18.98], [-7.05, 3.12, 18.82], [-8.73, 4.52, 18.24], [-12.12, 1.56, 29.28], [-10.43, 0.07, 28.83], [-10.43, 3.73, 28.51], [-10.43, 1.39, 27.64], [-12.12, 5.7, 27.25], [-12.12, 2.64, 26.41], [-10.43, 4.38, 25.98], [-10.43, 0.66, 25.29], [-10.43, 3.05, 24.66], [-12.12, 4.8, 24.23], [-12.12, 1.73, 23.33], [-10.43, 6.12, 22.89], [-10.43, 3.73, 22.26], [-10.44, 1.3, 21.57], [-12.12, 5.73, 21.12], [-12.11, 2.6, 20.32], [-10.43, 4.48, 19.92], [-10.37, 0.67, 18.97], [-10.45, 3.12, 18.79], [-12.14, 4.56, 18.22], [-15.5, 1.56, 29.28], [-13.81, 0.07, 28.83], [-13.81, 3.73, 28.51], [-13.81, 1.39, 27.64], [-15.5, 5.7, 27.25], [-15.5, 2.64, 26.41], [-13.81, 4.38, 25.98], [-13.81, 0.66, 25.29], [-13.81, 3.05, 24.66], [-15.5, 4.8, 24.23], [-15.5, 1.73, 23.33], [-13.81, 6.12, 22.89], [-13.81, 3.73, 22.26], [-13.82, 1.3, 21.56], [-15.5, 5.73, 21.14], [-15.5, 2.61, 20.33], [-13.81, 4.48, 19.94], [-13.79, 0.7, 18.95], [-13.84, 3.14, 18.78], [-15.5, 4.63, 18.24]], "largest_force_eV_per_A": 0.055}, "run_times": ["structure search with the learned potential PET-MAD and D3 (220 atoms): 729 s on 16 vCPUs (AMD EPYC).", "r²SCAN+rVV10 relaxation of a slab in our DFT code, 7 runs (100 to 220 atoms): 163 to 4,183 s each on 16 vCPUs (Intel Xeon).", "r²SCAN+rVV10 single point of a slab in our DFT code, 7 runs (100 to 220 atoms): 44 to 1,094 s each on 16 vCPUs (Intel Xeon)."]}